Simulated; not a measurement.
{"formula": "Zn3TeS2", "space_group": "Cc", "property": "orbital make-up of the electronic states", "method": {"name": "r²SCAN, with Löwdin's projections of the states", "program": "our DFT code", "known_error": "In our tests on 61 crystals, our DFT code and VASP agreed within 0.05 eV on a centre and 1 point on a share nine times in ten, but another choice of orbitals often changes a share by 10 to 60% of itself, and typically moves a centre by 0.1 eV, or by 0.3 for an early metal's d and 0.7 for a metal's p."}, "notes": ["Our DFT code projects the states on free atoms' orbitals, made orthogonal by Löwdin's method, and our own script averages over energy, so counts and shares are approximate.", "A shell's centre is the mean energy of the middle 80% of its filled states, over all its element's atoms, and its marks are the means around their 10% and 90% points. Its count includes its share of the bonds, so a formally empty shell has one too.", "In our tests against measurement (in arXiv:1505.05245 and arXiv:2007.11150), r²SCAN put the d states of Zn and Cd 1.6 to 3.2 eV too high.", "Energies are from the valence-band top, and states are counted down to −17 eV. A shell may have gaps between its marks, so its centre is a mean and needn't be a level. Weight in a distant band can pull a mark far out, and the centre too.", "The shares of the highest filled and the lowest empty state are means over any states that are degenerate with them. Those within 0.3 eV can differ, since a flatter band nearby can outweigh that state.", "These states are calculated without spin–orbit coupling, which would split Te 5p.", "The remaining notes are on the crystal's structure and ground state.", "The gap in r²SCAN is typically 20 to 30% too narrow, by our tests."], "caution": "Some of these results are doubtful; see the notes after them.", "structure": {"cell": {"a": 6.892, "b": 11.947, "c": 6.883, "beta": 109.35}, "sites": [["Zn", "4a", 0, 0.0813, 0], ["Zn", "4a", 0.0364, 0.2355, 0.5024], ["Zn", "4a", 0.0448, 0.3992, 0.0326], ["Te", "4a", 0.4021, 0.0859, 0.1348], ["S", "4a", 0.4005, 0.2568, 0.6369], ["S", "4a", 0.4021, 0.4171, 0.1359]], "relaxed_in": "r²SCAN", "starting_structure": "a calculated one from the Alexandria database"}, "values": {"filled_shells": {"Zn 3d": {"electrons_per_atom": 10.0, "centre_eV": -6.62, "lower_mark_eV": -6.9, "upper_mark_eV": -6.0}, "Te 5s": {"electrons_per_atom": 1.9, "centre_eV": -10.84, "lower_mark_eV": -11.1, "upper_mark_eV": -7.4}, "Te 5p": {"electrons_per_atom": 5.1, "centre_eV": -2.01, "lower_mark_eV": -5.3, "upper_mark_eV": -0.5}, "S 3p": {"electrons_per_atom": 5.2, "centre_eV": -3.12, "lower_mark_eV": -6.1, "upper_mark_eV": -1.2}}, "shares_within_0.3_eV_of_the_valence_band_top_percent": {"Te 5p": 58, "S 3p": 32, "Zn 3d": 5, "the rest": 5}, "shares_within_0.3_eV_of_the_conduction_band_bottom_percent": {"Te 5s": 9, "S 3p": 4, "Te 5p": 3, "the rest": 84}, "shares_of_the_highest_filled_state_percent": {"Te 5p": 57, "S 3p": 34, "Zn 3d": 6, "the rest": 4}, "shares_of_the_lowest_empty_state_percent": {"Te 5s": 11, "the rest": 89}}, "ground_state": {"method": "r²SCAN", "program": "our DFT code", "energy_above_hull_meV_per_atom": 42, "magnetic_order": "none"}, "notes_on_the_results": {"notes": ["The rest of the states lies in shells that aren't named, such as most elements' outer s, or in no orbital, as between the atoms. At the conduction-band bottom it is so large that the named shells are a poor description. Most metals' empty p shells aren't projected on, so their neighbours' counts and shares take in part of that weight."]}, "run_times": {"this_property": ["Our DFT code, r²SCAN single point with density of states (12 atoms, 100 k-points, 900-point k-mesh for the density of states): 44 s on 16 vCPUs (AMD EPYC)."]}}